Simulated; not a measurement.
{"formula": "Zn(HF)2(AsF6)2", "space_group": "P-1", "property": "band gap", "method": {"name": "HSE06, without phonons or spin–orbit coupling, but for the values that name the coupling", "program": "dft"}, "notes": ["Coordinates of k are in the reciprocal axes of the conventional cell."], "values": {"band_gap_eV": 7.49, "gap_type": "indirect", "valence_top_at": "zone-boundary point k = (0, 0, 0.5)", "conduction_bottom_at": "Γ", "least_direct_gap_eV": 7.58, "least_direct_gap_at": "Γ", "band_gap_with_spin_orbit_eV": 7.49}, "structure": {"cell": {"a": 4.603, "b": 6.621, "c": 7.446, "alpha": 88.03, "beta": 86.88, "gamma": 77.85}, "sites": [["Zn", "1a", 0, 0, 0], ["As", "2i", 0.4049, 0.2722, 0.2766], ["H", "2i", 0.0256, 0.3546, 0.8371], ["F", "2i", 0.1562, 0.3052, 0.4541], ["F", "2i", 0.126, 0.211, 0.8317], ["F", "2i", 0.1394, 0.4253, 0.137], ["F", "2i", 0.2608, 0.0581, 0.2038], ["F", "2i", 0.355, 0.7734, 0.9266], ["F", "2i", 0.327, 0.8904, 0.6112], ["F", "2i", 0.4575, 0.5132, 0.6898]], "relaxed_in": "r²SCAN+rVV10", "starting_structure": "a guess, made by putting other elements into another crystal's structure, and relaxing or resizing it with learned potentials"}, "ground_state": {"method": "r²SCAN+rVV10", "program": "dft", "energy_above_hull_meV_per_atom": 6, "band_gap_eV": 5.81, "magnetic_order": "none"}, "notes_on_the_results": {"notes": ["Spin–orbit coupling doesn't change the gap in r²SCAN on this structure, and so is taken not to change HSE06's."], "on_the_method": {"known_error": "In our tests on 19 halides to which it gave over 6 eV, HSE06 was 2 eV narrower than the measured gap on average."}}, "run_times": {"this_property": ["HSE06 single point with band energies (19 atoms, 36 k-points, bands at 6 k-points): 26 s on 16 vCPUs (Intel Xeon).", "r²SCAN single point (19 atoms, 40 k-points): 18 s on 4 vCPUs (Intel Xeon).", "r²SCAN single point (19 atoms, 192 k-points): 21 s on 16 vCPUs (Intel Xeon).", "r²SCAN single point with band energies, 2 runs (19 atoms, 40 k-points): 6 s (bands at 29 k-points) and 19 s (bands at 152 k-points) on 16 vCPUs (Intel Xeon).", "r²SCAN single point with band energies (19 atoms, 40 k-points, bands at 15 k-points): 21 s on 4 vCPUs (Intel Xeon).", "r²SCAN+SOC single point with band energies (19 atoms, 40 k-points, with a search for the band edges over many further k-points): 12 s on 16 vCPUs (AMD EPYC).", "Together these used 25 vCPU-minutes.", "Of these, the runs added for a study of the band edges with spin–orbit coupling (methods run: r²SCAN, r²SCAN+SOC) used 18 vCPU-minutes.", "A calculation may also rest on runs that weren't added for it."]}}